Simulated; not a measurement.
{"formula": "Rh2HfGa", "space_group": "Fm-3m", "property": "magnetic moments under pressure", "method": {"name": "r²SCAN, from cells of slightly less and more volume with the shape and atoms relaxed, at 0 K", "program": "dft", "known_error": "In our tests of r²SCAN on three strongly magnetic metals, the net moment's fall with pressure was within 12% of the measured one in two of them, but three times too small in YFe₂, and in 29 crystals whose d ln m/d ln V was 1 or more, another meta-GGA found no magnetic order in half, and typically differed by a factor of two in the rest."}, "notes": ["The values leave out spin–orbit coupling."], "caution": "Some of these results are doubtful; see the notes after them.", "values": {"log_moment_slope_with_log_volume": 7.41, "hydrostatic_bulk_modulus_GPa": 202}, "structure": {"cell": {"a": 6.26}, "sites": [["Rh", "8c", 0.25, 0.25, 0.25], ["Hf", "4a", 0, 0, 0], ["Ga", "4b", 0.5, 0.5, 0.5]], "relaxed_in": "r²SCAN", "starting_structure": "a calculated one from the Materials Project"}, "ground_state": {"method": "r²SCAN", "program": "dft", "energy_above_hull_meV_per_atom": 39, "magnetic_order": "ferromagnetic", "kind_of_order_is_decided_in_this_method": false}, "notes_on_the_results": {"notes": ["With 2% less and more volume (steps of 0.02 in ln V), and the shape and atoms relaxed, in the same magnetic order, the pressure changes by +4.24 and −3.85 GPa, which is a bulk modulus of 202 GPa.", "The integral of the spin density's size, which is 0.11 μB per atom, changes by −14.33% when squeezed and by +15.33% when stretched, so d ln m/d ln V is 7.41. The net moment changes by −0.056 and +0.060 μB per formula unit.", "Its elastic constants didn't settle whether the structure is mechanically stable, and these results are for it with its symmetry kept.", "The remaining notes are on the crystal's structure and ground state.", "The crystal lies 39 meV per atom above another structure of this formula, one from OQMD in space group I4/mmm.", "The magnetic order is undecided, since the lowest states are too close to rank with confidence. DFT often gives a metal weak moments that the real one lacks, so this one's may not be real.", "Spin–orbit coupling takes the ground state's largest spin moment from 0.18 to 0.04 μB."]}, "run_times": {"this_property": ["r²SCAN relaxation in a fixed cell, 3 runs (4 atoms, 15×15×15 k-mesh, spin-polarised, 1 step): 8 to 16 s each on 16 vCPUs (Intel Xeon), summing to 36 s."]}}